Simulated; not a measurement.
{"formula": "Eu5Bi3", "space_group": "P6_3/mcm", "property": "magnetic ground state among collinear orders", "method": {"name": "r²SCAN+rVV10", "program": "dft", "known_error": "On compounds whose moments are Eu's in our tests, it told rightly whether a magnet has a net moment or is an antiferromagnet in 40 of 65, gave a net moment to 25 of the 51 antiferromagnets, and gave moments to all 6 that have no magnetic order. Its competing phases and elements may have used any of our builds. Put on one zero, their energies agreed within 0.13 meV per atom in nine of ten, but about one magnetic run in fifty ended in another state."}, "notes": ["The moments are spins alone, and a site's is that within a sphere whose radius is about 0.4 of its atom's shortest bond.", "A label such as Eu1 counts that element's sites, in the structure's order.", "The values with spin–orbit coupling rest on a further run, with no atom moved and the spins started along c. All the others leave it out.", "The polarisation is averaged over about 0.1 eV.", "A real form can lie above another if it is made at high pressure or temperature. DFT can also misrank two forms, as r²SCAN puts rutile above anatase, and hcp Co above bcc.", "r²SCAN can make the volume of a compound of divalent Eu 5% too small."], "caution": "Some of these results are doubtful; see the notes after them.", "values": {"magnetic_order": "ferromagnetic", "kind_of_order_is_decided_in_this_method": true, "net_moment_μB_per_formula_unit": 36.0, "magnetisation_T": 1.52, "site_moments_μB": {"Eu1": 6.96, "Eu2": 6.95, "Bi": -0.12}, "spin_polarisation_at_fermi_level_percent": 99, "with_spin_orbit": {"sizes_of_spin_moments_μB": {"Eu": 6.93}, "net_spin_moment_μB_per_formula_unit": 35.97}, "without_it_on_the_same_k_points": {"sizes_of_spin_moments_μB": {"Eu": 6.95}, "net_spin_moment_μB_per_formula_unit": 36.02}, "list_of_orders": [{"order": "parallel spins", "energy_meV_per_magnetic_atom": 0}, {"order": "spins opposed in none of the Eu1–Eu1 pairs at 3.53 Å, all of the Eu1–Eu2 pairs at 4.02 Å and none of the Eu2–Eu2 pairs at 4.16 Å", "energy_meV_per_magnetic_atom": 24}, {"order": "spins opposed in all of the Eu1–Eu1 pairs at 3.53 Å, half of the Eu1–Eu2 pairs at 4.02 Å and none of the Eu2–Eu2 pairs at 4.16 Å", "energy_meV_per_magnetic_atom": 26}]}, "structure": {"cell": {"a": 9.502, "c": 7.059}, "sites": [["Eu", "4d", "1/3", "2/3", 0], ["Eu", "6g", 0.2528, 0, 0.25], ["Bi", "6g", 0.6117, 0, 0.25]], "relaxed_in": "r²SCAN+rVV10", "starting_structure": "a measured one from the Crystallography Open Database"}, "ground_state": {"method": "r²SCAN+rVV10", "program": "dft", "energy_above_hull_meV_per_atom": 10}, "notes_on_the_results": {"notes": ["By their coarse meshes of k-points, the list's energies can be several meV off.", "The crystal lies 10 meV per atom above another structure of this formula, one built by analogy with a form of Ca₅Bi₃, in space group Pnma.", "This is the lowest state found from 11 collinear starts. The list's distances and energies, per Eu, are from rougher runs with fewer k-points, on the structure relaxed from parallel spins. With the two compared states relaxed and with the full k-points, the best other state lies 23 meV per Eu higher. The list leaves out further states, from +30 up.", "The minority spin has a gap of 0.09 eV, with the Fermi level within 0.05 eV of its lower edge. r²SCAN puts europium's filled 4f states too high, which often closes a gap, and then makes its magnetic order and spin polarisation unreliable. In that functional the crystal's electrons nearly fill whole bands, so the real one may well be a semiconductor.", "Spin–orbit coupling takes the ground state's density of states at the Fermi level from 0.28 to 1.39 per eV per atom. So large a change may come from a sharp peak, and is then unreliable.", "r²SCAN+rVV10 can choose the wrong magnetic order in a metal."]}}